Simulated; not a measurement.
{"material": "amorphous SiO₂/largely crystalline HfO₂ with an oxide layer of 75% Sn and 25% Li", "family": "dipole layers between amorphous silica and largely crystalline hafnia", "design": {"dopant": "Sn", "codopant": "Li", "share": 25}, "added_cations_1e14_per_cm2": {"Li": 1.81, "Sn": 5.44}, "method": "Learned potentials made this structure. NEP89 quenched the two films, and PET-MAD relaxed them, and then, with every mass set to 25 u, melted the middle of the stack at 5000 K, held it at 3200 K for 4.5 ps, cooled it to 1400 K in 9 ps and then to 100 K, and relaxed it. r²SCAN at 500 eV (PAW, Γ point, dipole correction) then relaxed it for up to 12 steps, towards 0.12 eV/Å. Atoms tagged 0 stayed where the potentials put them, and those tagged 2 moved as one body. The undoped stacks' and crystalline oxides' values were calculated beforehand in the DFT code, with the same PAW files. A threshold shift is the vacuum step of a blank, which is the same stack with a layer of HfO₂, less this stack's.", "check_against_measurements": "This method missed its check: for six elements, differences between mean shifts were 0.32 V off, where 0.25 was allowed and predicting no change gives 0.44. That supports a large change's direction, and not its size. The other quantities are unchecked. No measured shift was compared for Li. No measured shift was compared for Sn.", "limits": "There is no silicon channel, gate metal or fixed charge, and the layer was put at the interface by hand. The potentials have no explicit long-range electrostatics. PET-MAD's energies favour large dipoles more than r²SCAN's do, so it probably exaggerates differences between layers. The slab's free faces can set its gap. The melt's height is fixed by an assumed volume for each oxide, which the added thickness mostly repeats.", "note": "This is one small glass. Its step scatters from glass to glass by 0.6 to 1.2 V, depending on the layer, so only the mean of many is a prediction. A state's shares are as the DFT code divides it among the atoms, and another division would give other shares.", "zero_of_the_shifts": "The blank only adds HfO₂ to HfO₂, which should shift nothing, yet its vacuum step lies 0.26 ± 0.05 V from that of the stack with no layer, for an unknown cause. So the zero of these shifts is unsure by about that much, and those from the blank were mostly more negative than the measured ones.", "threshold_shift_of_all_cells_V": {"mean": -0.307, "standard_error": 0.076, "cells": 122, "mean_from_the_stack_with_no_layer": -0.059}, "r2SCAN": {"vacuum_step_hafnia_less_silica_eV": -0.529, "slab_gap_eV": 2.779, "highest_filled_state_shares": {"O": 0.95, "Si": 0.0, "Hf": 0.05, "Sn": 0.0, "Li": 0.0}, "lowest_empty_state_shares": {"O": 0.59, "Si": 0.04, "Hf": 0.03, "Sn": 0.33, "Li": 0.0}, "threshold_shift_V": -1.161, "largest_force_left_eV_per_angstrom": 0.079, "dopants": {"Li": {"effective_coordination_number": 3.31, "oxygen_bond_angstrom": 2.003, "share_of_its_oxygens_on_Si": 0.29, "share_of_its_oxygens_on_Hf": 0.86}, "Sn": {"effective_coordination_number": 4.33, "oxygen_bond_angstrom": 1.972, "share_of_its_oxygens_on_Si": 0.38, "share_of_its_oxygens_on_Hf": 0.58}}, "Si_O_Si_bridges": 41, "oxygens_on_one_Si": 14, "O_O_bonds": 0}, "structure_from_the_learned_potentials": {"cell_angstrom": [10.5, 10.5, 29.0], "elements": "O O O O O O O O O Si O O Si Si O Si Si Si O O O O O O O Si O O O O O Si O O O O O O O O O O Si Si Si O Si O O O Si O O O Si Si O O Si Si Si O Si O Si Si O O Si O Si Si O Hf O O O O O O O Hf Hf O O O Hf Hf O Hf O O O Hf Hf O Hf O O O Hf O O O O O O Hf O O O O Hf O O Hf O Hf Hf O O O O Hf O Hf O O O O O Hf O Hf Hf O Hf Hf O Hf O Hf O O O O O O Sn O O Sn O Li O Li Sn O O Sn O Sn O Sn O", "tags": "100100010010101110101101110110001101111000110010000000101110111110110000222121121221112121122211111112121211212221111122122112111222221221222122111111111111111111111", "positions_angstrom": [[2.177, 2.483, 10.302], [7.977, 2.748, 6.946], [0.426, 9.484, 7.528], [0.342, 1.565, 16.171], [2.584, 2.646, 5.818], [4.185, 0.449, 6.279], [9.515, 9.741, 5.341], [1.526, 5.699, 9.905], [2.039, 4.202, 7.844], [7.746, 1.691, 8.141], [5.256, 2.407, 16.152], [6.371, 1.012, 7.684], [3.189, 1.884, 9.197], [0.568, 9.525, 5.902], [7.754, 7.377, 14.767], [5.098, 4.414, 9.452], [1.242, 6.252, 11.392], [9.56, 9.828, 8.316], [6.055, 9.765, 10.63], [1.297, 8.131, 5.404], [10.261, 0.397, 18.455], [4.052, 0.66, 9.772], [8.597, 4.931, 5.704], [8.556, 6.381, 10.073], [7.482, 2.146, 9.661], [2.638, 9.906, 14.236], [0.085, 3.268, 6.316], [0.193, 9.259, 16.384], [5.079, 7.477, 11.949], [8.351, 9.051, 7.56], [9.152, 0.88, 8.146], [5.559, 10.349, 6.937], [5.365, 3.619, 13.742], [0.001, 7.271, 11.454], [2.138, 6.81, 7.58], [4.366, 3.029, 8.934], [9.624, 9.056, 9.744], [7.34, 3.155, 12.038], [1.004, 4.881, 12.274], [9.245, 4.48, 8.288], [2.243, 1.184, 7.97], [7.773, 6.522, 7.655], [9.18, 7.776, 10.664], [3.626, 8.118, 11.803], [9.147, 3.828, 6.78], [1.614, 5.299, 5.521], [6.176, 4.211, 12.425], [8.038, 7.598, 5.318], [1.598, 0.23, 5.568], [6.657, 4.666, 8.915], [1.607, 3.85, 6.326], [4.051, 5.562, 8.838], [10.165, 6.702, 6.684], [6.602, 9.758, 5.797], [8.113, 2.066, 11.15], [1.216, 6.734, 6.245], [9.676, 2.416, 10.979], [3.184, 9.293, 12.842], [4.738, 9.708, 9.687], [2.69, 1.112, 6.401], [0.072, 0.063, 15.451], [6.176, 5.072, 15.971], [7.101, 9.703, 11.856], [3.619, 8.684, 10.276], [5.966, 3.604, 15.264], [8.066, 5.465, 8.836], [5.208, 4.408, 11.104], [7.944, 0.59, 11.803], [8.619, 6.443, 6.282], [5.19, 9.317, 8.169], [2.451, 5.576, 8.592], [8.099, 9.102, 5.948], [5.605, 3.908, 21.864], [4.135, 7.408, 23.252], [2.84, 2.161, 23.626], [1.752, 5.617, 20.007], [5.282, 9.158, 23.677], [7.055, 3.846, 18.047], [1.691, 3.956, 18.087], [8.134, 3.909, 21.674], [6.917, 5.53, 13.019], [6.722, 5.658, 22.155], [1.471, 2.161, 22.152], [6.937, 5.496, 19.98], [9.612, 5.464, 19.522], [2.837, 8.93, 15.506], [1.472, 9.16, 22.149], [0.306, 5.491, 18.013], [0.033, 2.158, 23.678], [3.268, 0.428, 19.54], [9.302, 6.111, 16.873], [2.84, 9.163, 23.624], [2.838, 5.664, 23.625], [4.135, 0.408, 23.254], [8.371, 3.906, 19.589], [9.592, 2.271, 19.844], [3.128, 3.944, 19.591], [9.707, 4.526, 14.554], [4.518, 3.863, 18.108], [4.133, 8.964, 19.645], [8.723, 2.037, 16.311], [2.885, 7.41, 21.667], [9.127, 8.861, 19.324], [5.28, 5.657, 23.677], [1.368, 7.275, 18.03], [8.089, 5.661, 23.631], [1.82, 2.096, 20.024], [5.797, 2.218, 18.39], [0.355, 3.91, 21.865], [6.886, 9.634, 20.001], [0.356, 7.41, 21.864], [0.033, 9.16, 23.677], [9.386, 7.409, 23.257], [4.972, 0.289, 18.058], [6.609, 7.409, 17.919], [5.754, 5.556, 18.314], [7.553, 3.166, 15.192], [3.132, 7.052, 15.873], [4.134, 3.907, 23.255], [8.135, 0.41, 21.672], [1.705, 9.262, 19.812], [8.091, 2.161, 23.632], [8.136, 7.408, 21.673], [0.612, 2.187, 18.37], [4.29, 5.695, 19.82], [6.722, 2.16, 22.157], [3.99, 6.916, 17.679], [7.015, 2.107, 20.029], [8.991, 0.36, 15.118], [2.885, 0.41, 21.668], [5.607, 0.41, 21.865], [9.388, 0.408, 23.256], [0.356, 0.41, 21.861], [1.47, 5.661, 22.151], [2.951, 7.236, 19.504], [5.282, 2.158, 23.682], [6.723, 9.159, 22.154], [8.237, 5.552, 15.381], [5.609, 7.408, 21.864], [9.385, 3.909, 23.258], [8.091, 9.162, 23.63], [8.517, 0.422, 19.598], [2.882, 3.91, 21.67], [0.032, 5.66, 23.679], [3.479, 0.751, 14.534], [4.57, 6.884, 14.642], [9.654, 3.441, 17.552], [7.656, 1.108, 17.719], [1.144, 4.337, 14.454], [1.504, 6.026, 15.418], [6.535, 9.398, 13.347], [0.893, 2.92, 11.652], [8.092, 8.4, 11.676], [7.99, 9.298, 14.667], [2.507, 1.194, 17.713], [8.399, 7.137, 19.802], [0.288, 8.972, 18.335], [2.522, 6.956, 12.017], [1.04, 10.288, 14.174], [5.774, 9.016, 18.541], [1.208, 2.557, 13.506], [3.259, 1.964, 16.011], [4.331, 2.105, 19.839], [6.158, 7.343, 13.574], [2.745, 3.74, 15.496]]}, "structure_after_r2SCAN": {"cell_angstrom": [10.5, 10.5, 29.0], "elements": "O O O O O O O O O Si O O Si Si O Si Si Si O O O O O O O Si O O O O O Si O O O O O O O O O O Si Si Si O Si O O O Si O O O Si Si O O Si Si Si O Si O Si Si O O Si O Si Si O Hf O O O O O O O Hf Hf O O O Hf Hf O Hf O O O Hf Hf O Hf O O O Hf O O O O O O Hf O O O O Hf O O Hf O Hf Hf O O O O Hf O Hf O O O O O Hf O Hf Hf O Hf Hf O Hf O Hf O O O O O O Sn O O Sn O Li O Li Sn O O Sn O Sn O Sn O", "tags": "100100010010101110101101110110001101111000110010000000101110111110110000222121121221112121122211111112121211212221111122122112111222221221222122111111111111111111111", "positions_angstrom": [[2.203, 2.52, 10.263], [7.977, 2.748, 6.946], [0.426, 9.484, 7.528], [0.527, 1.558, 16.101], [2.584, 2.646, 5.818], [4.185, 0.449, 6.279], [9.515, 9.741, 5.341], [1.517, 5.679, 9.899], [2.039, 4.202, 7.844], [7.746, 1.691, 8.141], [5.442, 2.396, 16.01], [6.371, 1.012, 7.684], [3.207, 1.878, 9.181], [0.568, 9.525, 5.902], [7.942, 7.289, 14.623], [5.094, 4.403, 9.422], [1.252, 6.228, 11.394], [9.56, 9.828, 8.316], [6.05, 9.765, 10.641], [1.297, 8.131, 5.404], [10.648, 0.32, 18.478], [4.039, 0.64, 9.772], [8.597, 4.931, 5.704], [8.602, 6.372, 10.057], [7.484, 2.144, 9.655], [2.748, 9.878, 14.177], [0.085, 3.268, 6.316], [0.115, 9.292, 16.219], [5.158, 7.413, 11.899], [8.351, 9.051, 7.56], [9.152, 0.88, 8.146], [5.559, 10.349, 6.937], [5.337, 3.7, 13.674], [0.039, 7.284, 11.451], [2.138, 6.81, 7.58], [4.383, 3.013, 8.886], [9.641, 9.05, 9.734], [7.3, 3.09, 12.024], [0.921, 4.866, 12.263], [9.245, 4.48, 8.288], [2.243, 1.184, 7.97], [7.773, 6.522, 7.655], [9.212, 7.767, 10.653], [3.693, 8.029, 11.775], [9.147, 3.828, 6.78], [1.614, 5.299, 5.521], [6.181, 4.208, 12.355], [8.038, 7.598, 5.318], [1.598, 0.23, 5.568], [6.657, 4.666, 8.915], [1.607, 3.85, 6.326], [4.051, 5.562, 8.838], [10.165, 6.702, 6.684], [6.602, 9.758, 5.797], [8.114, 2.039, 11.141], [1.216, 6.734, 6.245], [9.672, 2.429, 10.981], [3.27, 9.201, 12.811], [4.739, 9.691, 9.692], [2.69, 1.112, 6.401], [0.171, 0.116, 15.313], [6.264, 5.135, 15.865], [7.121, 9.682, 11.846], [3.65, 8.628, 10.257], [6.032, 3.669, 15.15], [8.066, 5.465, 8.836], [5.191, 4.382, 11.06], [7.987, 0.552, 11.763], [8.619, 6.443, 6.282], [5.19, 9.317, 8.169], [2.451, 5.576, 8.592], [8.099, 9.102, 5.948], [5.859, 3.88, 21.686], [4.389, 7.381, 23.073], [3.094, 2.134, 23.448], [1.968, 5.617, 19.8], [5.536, 9.13, 23.498], [7.321, 3.855, 17.807], [1.939, 3.917, 17.947], [8.389, 3.882, 21.496], [6.991, 5.507, 12.878], [6.976, 5.63, 21.976], [1.725, 2.134, 21.973], [7.178, 5.465, 19.793], [9.843, 5.467, 19.402], [2.86, 8.938, 15.487], [1.726, 9.132, 21.971], [0.525, 5.433, 17.904], [0.287, 2.13, 23.5], [3.531, 0.396, 19.382], [9.481, 6.106, 16.762], [3.095, 9.135, 23.446], [3.093, 5.637, 23.447], [4.389, 0.38, 23.076], [8.607, 3.887, 19.406], [9.834, 2.241, 19.708], [3.382, 3.917, 19.429], [9.871, 4.096, 14.847], [4.776, 3.833, 17.969], [4.396, 8.943, 19.433], [8.97, 2.266, 16.047], [3.139, 7.382, 21.488], [9.307, 8.818, 19.069], [5.534, 5.63, 23.498], [1.606, 7.249, 17.75], [8.344, 5.633, 23.452], [2.093, 2.08, 19.863], [6.08, 2.193, 18.206], [0.609, 3.883, 21.686], [7.121, 9.651, 19.809], [0.61, 7.383, 21.685], [0.288, 9.132, 23.498], [9.64, 7.382, 23.078], [5.256, 0.28, 17.833], [6.807, 7.385, 17.698], [5.952, 5.555, 18.164], [7.609, 3.29, 14.987], [3.198, 7.051, 15.803], [4.388, 3.88, 23.076], [8.389, 0.382, 21.494], [1.945, 9.125, 19.647], [8.346, 2.134, 23.453], [8.391, 7.381, 21.494], [0.833, 2.155, 18.261], [4.519, 5.682, 19.677], [6.977, 2.132, 21.978], [4.179, 6.846, 17.525], [7.269, 2.112, 19.841], [9.15, 0.543, 14.881], [3.139, 0.383, 21.49], [5.861, 0.382, 21.686], [9.642, 0.381, 23.077], [0.61, 0.382, 21.682], [1.724, 5.634, 21.972], [3.171, 7.232, 19.335], [5.536, 2.131, 23.503], [6.977, 9.132, 21.976], [8.366, 5.497, 15.356], [5.863, 7.381, 21.685], [9.639, 3.882, 23.08], [8.345, 9.135, 23.451], [8.78, 0.404, 19.408], [3.137, 3.882, 21.492], [0.286, 5.632, 23.501], [3.671, 0.68, 14.423], [4.663, 6.963, 14.59], [9.912, 3.492, 17.509], [8.021, 1.201, 17.517], [1.302, 4.204, 14.44], [1.631, 5.962, 15.222], [6.603, 9.359, 13.347], [0.905, 2.923, 11.599], [8.095, 8.372, 11.636], [8.177, 9.291, 14.645], [2.723, 1.105, 17.573], [8.629, 7.097, 19.626], [0.499, 8.908, 18.136], [2.582, 6.865, 11.985], [1.173, 10.317, 14.066], [6.043, 9.014, 18.342], [1.395, 2.503, 13.391], [3.486, 1.881, 15.914], [4.596, 2.053, 19.644], [6.27, 7.297, 13.516], [2.939, 3.646, 15.397]]}, "run_times": ["melt and quench of 2 cells with the learned potential PET-MAD, 64 runs (165 atoms): 2,043 to 7,352 s each on 4 vCPUs (AMD EPYC, Intel Xeon).", "r²SCAN relaxation, 126 runs (165 atoms): 115 to 735 s each on 16 vCPUs (AMD EPYC, Intel Xeon).", "HSE06 single point, 3 runs (165 atoms): 440 to 572 s each on 16 vCPUs (AMD EPYC)."]}